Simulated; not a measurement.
{"formula": "MnNiSb", "space_group": "F-43m", "property": "the elastic constants, and the bulk, shear and Young's moduli, in a hybrid", "method": {"name": "small strains in a hybrid, starting from the crystal as relaxed in PBE0", "program": "dft", "run_in": "PBE0", "in_general": "The crystal is strained slightly along each independent direction, in the hybrid that relaxed it and its own magnetic order. Each cell's atoms are relaxed on a coarse k-mesh, and r²SCAN's change of stress on a fine one corrects for that, except in a magnetic or correlated insulator, or where a strain nearly closes r²SCAN's gap. The moduli are Hill's means at 0 K. The DFT code relaxes the crystal and each strained cell's atoms, and gives the stresses. Our own scripts combine them and fit the constants."}, "caution": "Some of these results are doubtful; see the notes after them.", "values": {"bulk_modulus_in_GPa": null, "shear_modulus_in_GPa": null, "Young's_modulus_in_GPa": null}, "structure": {"cell": {"a": 5.925}, "sites": [["Mn", "4a", 0, 0, 0], ["Ni", "4c", 0.25, 0.25, 0.25], ["Sb", "4b", 0.5, 0.5, 0.5]], "relaxed_in": "PBE0", "starting_structure": "a measured one from the Crystallography Open Database"}, "notes_on_the_results": {"notes": ["There are no reliable elastic constants in PBE0. A strained cell lies 1.2 meV per atom higher than it would if its stress were linear in the strain, so the stresses give no reliable elastic constants. That can happen where a strain lets an open shell's orbitals or spins settle into another state, or where the crystal is near an instability.", "A linear fit to the stresses all the same gives, in GPa, C₁₁ = 161, C₁₂ = 72.1, C₄₄ = 50.3 (atoms relaxed under strains of about 2%). Hill's mean of those gives a bulk modulus of 102 GPa and a shear modulus of 47.8 GPa. These numbers may be far off, and don't count as results."]}, "run_times": {"this_calculation": ["r²SCAN relaxation in a fixed cell for the elastic constants, 3 runs (3 atoms, 18×18×18 k-mesh, spin-polarised): from 12 s (1 step) to 3.4 min (4 steps) on 16 vCPUs, summing to 5.7 min.", "PBE0 relaxation in a fixed cell for the elastic constants, 3 runs (3 atoms, 432 k-points, spin-polarised): from 39 s (1 step) to 6.6 min (3 steps) on 16 vCPUs (Intel Xeon), summing to 14 min.", "r²SCAN single point for the elastic constants, 6 runs (3 atoms, spin-polarised): from 16 s (432 k-points) to 75 s (18×18×18 k-mesh) on 4 vCPUs (Intel Xeon), summing to 4.6 min.", "r²SCAN single point for the elastic constants, 2 runs (3 atoms, 18×18×18 k-mesh, spin-polarised): 39 to 41 s each on 16 vCPUs (AMD EPYC).", "PBE0 single point for the elastic constants, 2 runs (3 atoms, 9×9×9 k-mesh, spin-polarised): 2.1 to 2.2 min each on 16 vCPUs (AMD EPYC).", "Together these used 6.9 vCPU-hours."]}}